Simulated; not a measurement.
{"formula": "BaSnF6", "space_group": "R-3m", "property": "band gap under pressure", "method": {"name": "r²SCAN, from cells of slightly less and more volume with the shape and atoms relaxed, at 0 K", "program": "dft", "known_error": "In our tests of r²SCAN on nine mostly stiff crystals without moments, the gap's dE/d ln V was on average 1.0 eV from the measured one and its dE/dP 7 meV per GPa, though a soft crystal's error per GPa can be many times that."}, "notes": ["The slopes leave out spin–orbit coupling, which can change them.", "The remaining notes are on the crystal's structure and ground state.", "The gap of a halide in r²SCAN is typically 25 to 35% too narrow, by our tests."], "caution": "The crystal's structure or ground state is in some doubt; see the notes after the results.", "structure": {"cell": {"a": 7.518, "c": 7.418}, "sites": [["Ba", "3a", 0, 0, 0], ["Sn", "3b", 0, 0, 0.5], ["F", "18h", 0.119, 0.881, 0.6644]], "relaxed_in": "r²SCAN", "starting_structure": "a calculated one from the Alexandria database"}, "values": {"gap_slope_with_pressure_meV_per_GPa": 39.0, "gap_slope_with_log_volume_eV": -2.21, "least_direct_gap_slope_with_log_volume_eV": -2.21, "hydrostatic_bulk_modulus_GPa": 56.5}, "ground_state": {"method": "r²SCAN", "program": "dft", "energy_above_hull_meV_per_atom": 6, "band_gap_eV": 6.11, "band_gap_with_spin_orbit_eV": 6.12, "magnetic_order": "none"}, "notes_on_the_results": {"notes": ["With 2% less and more volume (steps of 0.02 in ln V), and the shape and atoms relaxed, the pressure changes by +1.20 and −1.06 GPa, which is a bulk modulus of 56.5 GPa. Each 1% of volume changes a by 0.33% and c by 0.33%.", "The r²SCAN gap changes by +46 meV when squeezed and by −42 meV when stretched, so dE/d ln V is −2.21 eV and dE/dP is 39.0 meV per GPa.", "The gap stays direct, so the least direct gap has nearly the same slope.", "The remaining notes are on the crystal's structure and ground state.", "The crystal lies 6 meV per atom above another structure of this formula, one from the Materials Project in space group R-3."]}, "run_times": {"this_property": ["r²SCAN relaxation in a fixed cell, 5 runs (8 atoms, 320 k-points): from 13 s (1 step) to 17 s (3 steps) on 4 vCPUs (AMD EPYC), summing to 74 s.", "r²SCAN single point with band energies, 3 runs (8 atoms, 108 k-points, bands at 28 k-points): 8 s each on 4 vCPUs (AMD EPYC), summing to 24 s.", "Together these used 6.5 vCPU-minutes."]}}